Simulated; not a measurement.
{"formula": "CuPtPS2", "space_group": "Cmc2_1", "property": "band gap under pressure", "method": {"name": "r²SCAN, from cells of slightly less and more volume with the shape and atoms relaxed, at 0 K", "program": "dft", "known_error": "In our tests of r²SCAN on nine mostly stiff crystals without moments, the gap's dE/d ln V was on average 1.0 eV from the measured one and its dE/dP 7 meV per GPa, though a soft crystal's error per GPa can be many times that."}, "notes": ["The slopes leave out spin–orbit coupling, which can change them.", "The remaining notes are on the crystal's structure and ground state.", "r²SCAN puts Cu's and Ag's filled d levels too high, so such a compound's gap is typically 0.6 to 1.1 eV too narrow, and can close."], "structure": {"cell": {"a": 3.684, "b": 15.705, "c": 5.734}, "sites": [["Cu", "4a", 0, 0.0501, 0], ["Pt", "4a", 0, 0.3177, 0.017], ["P", "4a", 0, 0.2685, 0.4093], ["S", "4a", 0, 0.0846, 0.621], ["S", "4a", 0, 0.3784, 0.628]], "relaxed_in": "r²SCAN", "starting_structure": "a calculated one, made by putting other elements into a structure from the Materials Project or the Crystallography Open Database and relaxing it with the learned potential PET-OMat"}, "values": {"gap_slope_with_pressure_meV_per_GPa": 9.5, "gap_slope_with_log_volume_eV": -1.22, "least_direct_gap_slope_with_log_volume_eV": -2.81, "hydrostatic_bulk_modulus_GPa": 129}, "ground_state": {"method": "r²SCAN", "program": "dft", "energy_above_hull_meV_per_atom": 0, "band_gap_eV": 0.13, "band_gap_with_spin_orbit_eV": 0.12, "magnetic_order": "none"}, "notes_on_the_results": {"notes": ["With 1% less and more volume (steps of 0.01 in ln V), and the shape and atoms relaxed, the pressure changes by +1.32 and −1.26 GPa, which is a bulk modulus of 129 GPa. Each 1% of volume changes a by 0.34%, b by 0.36% and c by 0.31%.", "The r²SCAN gap changes by +13 meV when squeezed and by −12 meV when stretched, so dE/d ln V is −1.22 eV and dE/dP is 9.5 meV per GPa.", "The least direct gap changes by +28 meV when squeezed and by −28 meV when stretched, so its dE/d ln V is −2.81 eV and its dE/dP is 21.7 meV per GPa."]}, "run_times": {"this_property": ["r²SCAN relaxation in a fixed cell, 6 runs (10 atoms, 240 k-points): from 7 s (1 step) to 21 s (5 steps) on 16 vCPUs (AMD EPYC), summing to 86 s.", "r²SCAN single point with band energies, 3 runs (10 atoms, 162 k-points): from 11 s (bands at 155 k-points) to 18 s (bands at 169 k-points) on 16 vCPUs (AMD EPYC), summing to 41 s.", "Together these used 34 vCPU-minutes."]}}